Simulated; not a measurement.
{"formula": "Lu3Ru", "space_group": "Pnma", "property": "plasma frequency and Fermi velocity", "method": {"name": "r²SCAN", "program": "The DFT code and BoltzTraP2 26.3.1", "known_error": "In our tests on 28 metals, its plasma frequencies missed the measured ones by 13% in the median and were mostly too high, most of all in the magnets Fe and FeSn, at 1.7 and 2.6 times the measured."}, "notes": ["BoltzTraP2 interpolated the bands from 658 irreducible k-points. The sums over the Fermi surface are at 300 K, without spin–orbit coupling. The plasma frequency is Drude's, unscreened. All electrons are taken to have one mean free path λ, which isn't calculated. Correlations that make electrons heavier are left out."], "values": {"plasma_frequency_eV": 1.87, "rms_fermi_velocity_1e5_m_per_s": 2.57, "resistivity_times_mean_free_path_1e-16_ohm_m2": 39.1, "lowest_plasma_frequency_eV": 1.61, "highest_plasma_frequency_eV": 2.23, "resistivity_times_mean_free_path_along_best_axis_1e-16_ohm_m2": 28.8, "resistivity_times_mean_free_path_along_worst_axis_1e-16_ohm_m2": 54.3}, "structure": {"cell": {"a": 7.172, "b": 8.832, "c": 6.124}, "sites": [["Lu", "4c", 0.0405, 0.25, 0.1261], ["Lu", "8d", 0.1766, 0.0624, 0.668], ["Ru", "4c", 0.3853, 0.25, 0.9655]], "relaxed_in": "r²SCAN", "starting_structure": "a calculated one from the Materials Project"}, "ground_state": {"method": "r²SCAN", "program": "dft", "energy_above_hull_meV_per_atom": 0, "magnetic_order": "none"}, "notes_on_the_results": {"notes": ["The plasma frequency is 2.23 eV along b, 1.72 along c and 1.61 along a, with a root mean square of 1.87. On their own k-mesh, these sums have 0.49 states per eV and atom at the Fermi level.", "The resistivity times λ is 28.8 × 10⁻¹⁶ Ω m² along b, 42.3 along c and 54.3 along a, with a harmonic mean of 39.1."]}, "run_times": {"this_property": ["r²SCAN single point with band energies, 8 runs (16 atoms, 120 k-points): from 17 s (bands at 45 k-points) to 82 s (bands at 329 k-points) on 16 vCPUs, summing to 6.8 min.", "BoltzTraP2, band interpolation and Boltzmann transport, 4 runs (16 atoms): from 2 s (10 bands, 45 irreducible k-points) to 6 s (10 bands, 658 irreducible k-points) on 4 vCPUs (Intel Xeon), summing to 15 s.", "Together these used 1.8 vCPU-hours."]}}